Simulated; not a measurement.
{"formula": "Cs3KMn2Cl8", "space_group": "P-3m1", "property": "Bader charges", "method": {"name": "r²SCAN+U+rVV10 (U = 1.7 eV on Mn), with Bader's analysis of the density", "program": "our DFT code", "known_error": "In our tests on over 100 crystals, our DFT code's and VASP's mean charges of an element differed by 0.01 e in the median, and by about 0.3 e at most, in perchlorates, where our DFT code's match a calculation with all the electrons."}, "notes": ["A Bader charge is not an oxidation state: in a salt it's usually smaller, and in an alloy it also counts how the atoms share the space.", "Our own script averages the atoms' charges, and gives any maximum of the density on a bond between two like atoms of a non-metal or metalloid to those atoms.", "The remaining notes are on the crystal's structure and ground state.", "In our tests on five chlorides and bromides, the gap in r²SCAN with a U was up to 1.5 eV too narrow.", "r²SCAN+U+rVV10 can choose the wrong magnetic order, or give one to a crystal that really has none."], "caution": "The crystal's structure or ground state is in some doubt; see the notes after the results.", "structure": {"cell": {"a": 7.47, "c": 9.747}, "sites": [["Cs", "1a", 0, 0, 0], ["Cs", "2d", "1/3", "2/3", 0.3821], ["K", "1b", 0, 0, 0.5], ["Mn", "2d", "1/3", "2/3", 0.8093], ["Cl", "2d", "1/3", "2/3", 0.0458], ["Cl", "6i", 0.1698, 0.8302, 0.6998]], "relaxed_in": "r²SCAN+U+rVV10 (U = 1.7 eV on Mn)", "starting_structure": "a calculated one from the Alexandria database"}, "values": {"mean_charges_e": {"Cs": 0.89, "K": 0.84, "Mn": 1.4, "Cl": -0.79}, "mean_basin_volumes_Å3": {"Cs": 41.1, "K": 18.9, "Mn": 14.1, "Cl": 37.6}}, "ground_state": {"method": "r²SCAN+U+rVV10", "program": "our DFT code", "energy_above_hull_meV_per_atom": 66, "magnetic_order": "antiferromagnetic", "kind_of_order_is_decided_in_this_method": false}, "notes_on_the_results": {"notes": ["The remaining notes are on the crystal's structure and ground state.", "The magnetic order is undecided, since the lowest states are too close to rank with confidence.", "The gap depends on the order: in r²SCAN+U+rVV10 and on the same k-points, another state, with a net moment of 10.0 μB per formula unit, has a gap that is 0.06 eV narrower."]}, "run_times": {"this_property": ["Our DFT code, r²SCAN+U+rVV10 single point with Bader charges (14 atoms, 100 k-points, spin-polarised): 41 s on 16 vCPUs (Intel Xeon)."]}}